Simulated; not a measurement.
{"formula": "Ag2HgSiSeS3", "space_group": "Cm", "property": "Pockels effect", "method": {"name": "r²SCAN perturbation theory for χ⁽²⁾, the Raman tensors, the Born charges and the vibrations at Γ, in a clamped cell at 0 K and at low optical frequency", "program": "The DFT code, with our own scripts for combining those by Veithen, Gonze and Ghosez's formula", "known_error": "In our tests on three crystals whose gaps in r²SCAN are under 1.5 eV, CdSe's r was 0.9 times the measured one, GaAs's 1.4 times, and CuCl's had the wrong sign."}, "notes": ["r is in Voigt's notation, with x along a, y along b and z normal to both. Symmetry gives the entries that aren't listed, and all change sign in the inverted crystal.", "Each largest value is over all polarisations of the light and directions of the field. The field's sense, which isn't given, is the one that makes r positive, and its parts' signs follow that.", "A field E changes the refractive index n by −n³rE/2.", "A direction in square brackets is a lattice vector's.", "The electrons' and the ions' parts are given for the six largest entries only.", "The tests that give the known error had no compound of Hg.", "The values leave out spin–orbit coupling.", "The remaining notes are on the crystal's structure and ground state.", "r²SCAN puts Cu's and Ag's filled d levels too high, so such a compound's gap is typically 0.6 to 1.1 eV too narrow, and can close."], "structure": {"cell": {"a": 8.042, "b": 7.894, "c": 7.048, "beta": 124.17}, "sites": [["Ag", "4b", 0, 0.2235, 0], ["Hg", "2a", 0.4658, 0, 0.4936], ["Si", "2a", 0.9671, 0, 0.4786], ["Se", "2a", 0.3106, 0, 0.7364], ["S", "2a", 0.8572, 0, 0.6923], ["S", "4b", 0.3718, 0.2835, 0.2588]], "relaxed_in": "r²SCAN", "starting_structure": "a calculated one from the Open Quantum Materials Database"}, "values": {"largest_r_pm_per_V": 13.4, "largest_n3r_pm_per_V": 279, "largest_n3r_over_the_permittivity_along_the_field_pm_per_V": 21.2, "of_the_largest_r": {"light_polarised": "at θ = 61° from z and φ = 0° from x", "field": "at θ = 58° from z and φ = 0° from x", "electrons_part_pm_per_V": 5.81, "ions_part_pm_per_V": 7.57, "clamped_permittivity_along_the_field": 14.0, "vibrations_that_give_most": [{"frequency_cm-1": 26, "part_pm_per_V": 3.2, "kinetic_energy": "47% on Ag and 41% on Hg"}, {"frequency_cm-1": 45, "part_pm_per_V": 1.96, "kinetic_energy": "60% on Hg and 18% on Ag"}, {"frequency_cm-1": 118, "part_pm_per_V": 1.61, "kinetic_energy": "39% on Se, 36% on Ag and 11% on S"}]}, "of_the_largest_n3r_over_the_permittivity": {"light_polarised": "at θ = 66° from z and φ = 0° from x", "field": "along [101]", "refractive_index": 2.762, "r_pm_per_V": 12.3, "electrons_part_pm_per_V": 5.26, "ions_part_pm_per_V": 7.09, "clamped_permittivity_along_the_field": 12.3, "vibrations_that_give_most": [{"frequency_cm-1": 26, "part_pm_per_V": 2.65, "kinetic_energy": "47% on Ag and 41% on Hg"}, {"frequency_cm-1": 45, "part_pm_per_V": 2.63, "kinetic_energy": "60% on Hg and 18% on Ag"}]}, "r_pm_per_V": {"r11": -7.98, "r42": 6.93, "r13": -6.14, "r23": 5.56, "r51": -5.32, "r31": -2.98, "r53": -2.84, "r21": 1.08, "r33": -0.14, "r62": -0.06}, "electrons_parts_pm_per_V": {"r11": -3.19, "r42": 1.34, "r13": -1.8, "r23": 1.26, "r51": -2.05, "r31": -2.48}, "ions_parts_pm_per_V": {"r11": -4.79, "r42": 5.59, "r13": -4.34, "r23": 4.3, "r51": -3.27, "r31": -0.5}, "refractive_indices_for_light_polarised": {"at θ = 3° from z and φ = 180° from x": 2.611, "along b": 2.684, "at θ = 87° from z and φ = 0° from x": 2.785}}, "ground_state": {"method": "r²SCAN", "program": "dft", "energy_above_hull_meV_per_atom": 29, "magnetic_order": "none"}, "notes_on_the_results": {"notes": ["The electrons' response keeps r²SCAN's own gap, which is about 0.7 eV on its k-mesh, though a mesh can miss the band edges. The cell is clamped, as above its acoustic resonances, so the part that a piezoelectric strain adds is left out.", "The product n³r is largest for about the same light and field as r."]}, "run_times": {"this_property": ["r²SCAN DFPT Raman tensors and χ⁽²⁾ with their ground state (8 atoms, 4×4×4 k-mesh, 800-point k-mesh for the density and further k-points of its own for the field's response): 19 min on 16 vCPUs (AMD EPYC).", "r²SCAN DFPT Γ-point phonons, permittivity and Born charges with their ground state (8 atoms, 128 k-points, 432-point k-mesh for the density and further k-points of its own for the field's response): 2.3 min on 16 vCPUs (AMD EPYC).", "r²SCAN DFPT Γ-point phonons with their ground state (8 atoms, 480 k-points): 1.9 min on 16 vCPUs (AMD EPYC).", "Together these used 6.3 vCPU-hours."]}}